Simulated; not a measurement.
{"formula": "Y2PtB10", "space_group": "Pbam", "property": "optical response and colour of a metal", "method": {"name": "r²SCAN", "program": "dft", "known_error": "In our tests on 21 metals, its reflectance near 633 nm missed the measured one by 4 percentage points in the median, but by 19 to 28 in copper, TiN and AuAl₂, and in an earlier test by 38 in VN."}, "notes": ["The spectrum is that of independent particles, without local fields or spin–orbit coupling. The free electrons' damping isn't calculated, but taken as 0.1 eV. The transitions between bands are smeared by 0.1 eV, and their lifetimes, which would smooth peaks and dips, are left out.", "A reflectance is a flat surface's at normal incidence, and the colour is that of its mirror reflection in daylight. They and ε are means over polarisations. The film is free-standing and has that mean ε, and the sunlight is AM1.5G. The sphere is far smaller than the wavelength, and a value for a range is a mean over photon energy.", "The lowest plasmon is taken as the first energy at which ε₁ rises through zero with an ε₂ under 2, or under 5 if that zero is sharp. The strongest peak of energy loss can lie far higher. Over 8 eV ε₁ often grazes zero, so the plasmon can be many eV wide, and another zero could have counted. Its energy hasn't been tested against measurement."], "structure": {"cell": {"a": 5.68, "b": 11.341, "c": 4.165}, "sites": [["Y", "4g", 0.1874, 0.3596, 0], ["Pt", "2b", 0, 0, 0.5], ["B", "4h", 0.0533, 0.1935, 0.5], ["B", "4h", 0.1169, 0.5437, 0.5], ["B", "4h", 0.1392, 0.6977, 0.5], ["B", "8i", 0.2189, 0.1204, 0.1973]], "relaxed_in": "r²SCAN", "starting_structure": "a guess, made by putting other elements into another crystal's structure, and relaxing or resizing it with learned potentials"}, "values": {"unscreened_plasma_energy_of_free_electrons_eV": 3.39, "least_unscreened_plasma_energy_over_polarisations_eV": 2.75, "polarisation_of_plasmon_and_onset": "along c", "lowest_plasmon_eV": 19.23, "interband_onset_eV": null, "reflectance_percent": {"450 nm": 37, "550 nm": 39, "633 nm": 37, "650 nm": 36}, "permittivity_at_633_nm": {"ε1": 6.5, "ε2": 11}, "interband_ε2": {"0.5 eV": 35, "0.75 eV": 21, "1 eV": 17, "1.25 eV": 12, "1.5 eV": 12, "2 eV": 11, "3 eV": 9.8, "5 eV": 7.7}, "colour_CIELAB": {"L*": 68, "a*": -2, "b*": 2, "C*": 3}, "sunlight_absorbed_by_an_opaque_piece_percent": 54, "daylight_through_a_10_nm_film_percent": 36, "width_of_hyperbolic_range_eV": 0.0, "absorption_of_a_small_sphere_in_water_um2_per_um3": {"400 to 700 nm": 15, "700 to 1350 nm": 9.3}, "mean_interband_ε2_from_800_to_2500_nm": 18}, "ground_state": {"method": "r²SCAN", "program": "dft", "energy_above_hull_meV_per_atom": 0, "magnetic_order": "none"}, "notes_on_the_results": {"notes": ["The free electrons' plasma energy is 3.39 eV (3.4 along a, 2.8 along b and 3.9 along c). The plasmon is given for light polarised along c, where the crystal conducts best. That polarisation's ε₁ first rises through zero at 1.76 eV, but with an ε₂ of 5.1 that is too damped to count as a plasmon. The lowest zero that is sharp, or has little loss, is the plasmon at 19.23 eV.", "For light polarised along c, the ε₂ of the transitions between bands is already over 1 at 0.3 eV, the lowest energy that is looked at, so no onset is given. A clear window, in which it stays under 1 just above the plasmon, is looked for only where the plasmon lies under 5 eV.", "At 633 nm, by axis, ε is 8.8 + 15i along a, 7.4 + 13i along b and 3.3 + 6.0i along c. Depending on the polarisation, it reflects 43% along a, 41% along b and 27% along c, a contrast of 16 points.", "Between 0.5 and 5 eV, a small sphere of it in water absorbs with its most prominent peak at 1.66 eV, where its cross-section for each volume is 15 μm² per μm³ and ε is −1.9 + 5.5i for the polarisation that absorbs most. By 5 eV that cross-section has risen further, to 38. The sphere's plasmon needs ε₁ near −3.5 and a small ε₂.", "From 0.48 eV to 1.75 eV, ε₁ is negative for one polarisation and positive for another, and that is the widest of several such stretches. But to count as hyperbolic it has to be larger in size than ε₂ in both, and no such range is 0.05 eV wide. Within that stretch it comes nearest at 1.44 eV, where ε is 8.9 + 13i along a, 7.4 + 16i along b and −6.5 + 7.1i along c."]}, "run_times": {"this_property": ["r²SCAN single point with independent-particle optics (26 atoms, 216 k-points, 192 bands, k·p interpolation between the k-points): 45 s on 16 vCPUs (AMD EPYC)."]}}